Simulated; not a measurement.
{"formula": "Sr2ZnN2", "space_group": "I4/mmm", "property": "lattice thermal conductivity", "of": {"temperature_K": 300}, "method": {"name": "the phonons' Boltzmann equation with three-phonon, four-phonon and isotope scattering, and wave-like tunnelling between branches, on forces from r²SCAN", "program": "The DFT code, phono3py 4.13 and FourPhonon 1.3, with our own scripts for the force constants", "known_error": "In our test of r²SCAN near 300 K on 44 crystals that are bonded in three dimensions, it lay typically 13% above single crystals' measured values and 50% above polycrystals', and one in ten was off by a factor of 2."}, "notes": ["The conductivity is a mean over directions, for the perfect lattice as it is at 0 K, whether or not that survives to this temperature.", "The force constants were fitted to the forces in 102 randomly displaced supercells, with Born charges found by perturbation theory with r²SCAN.", "The strongest bonds set the cubic forces' share, which says little of a loosely held atom.", "The carriers' medians are weighted by the heat that each mode carries, and that of the free path needn't be the product of the other two. These medians follow whichever modes still carry the heat, so more scattering can raise them.", "Branches are counted from the lowest at each wavevector.", "The phonons' mesh has 2,890 wavevectors, and a listed mode's share of the heat is that of all its equivalent wavevectors together. The modes nearest Γ also stand for the longer waves that the mesh misses, so their shares, and those of the lowest frequencies, depend on the mesh.", "Tunnelling between branches is in the conductivity, and is left out of the shares of the heat and of the medians.", "The grains' walls are taken to scatter every phonon. The values by axis within one grain have the bulk crystal's tunnelling.", "Wavevectors q are in the reciprocal axes of the conventional cell.", "The remaining notes are on the crystal's structure and ground state.", "The gap in r²SCAN is typically 20 to 30% too narrow, by our tests."], "structure": {"cell": {"a": 3.853, "c": 12.773}, "sites": [["Sr", "4e", 0, 0, 0.3415], ["Zn", "2a", 0, 0, 0], ["N", "4e", 0, 0, 0.1425]], "relaxed_in": "r²SCAN", "starting_structure": "a measured one from the Crystallography Open Database"}, "values": {"conductivity_W_per_m_K": 7.2, "conductivity_by_axis_W_per_m_K": {"a": 6.7, "b": 6.7, "c": 8.2}, "isotopically_pure_conductivity_W_per_m_K": 7.4, "conductivity_in_100_nm_grains_W_per_m_K": 5.1, "conductivity_by_axis_within_one_100_nm_grain_W_per_m_K": {"a": 4.7, "b": 4.7, "c": 6.0}, "frequency_below_which_heat_is_carried_in_100_nm_grains_cm-1": {"50%": 92, "90%": 188}, "percent_of_heat_by_the_lowest_three_branches_in_100_nm_grains": 67, "lattice_thermal_diffusivity_mm2_per_s": 3.8, "isochoric_heat_capacity_MJ_per_m3_K": 1.89, "heat_carriers": {"median_free_path_nm": 23, "median_speed_km_per_s": 2.5, "median_lifetime_ps": 9.8, "percent_of_heat_capacity_that_carries_half_the_heat": 3.1}, "frequency_below_which_heat_is_carried_cm-1": {"50%": 75, "90%": 167}, "percent_of_heat_by_frequency_cm-1": {"0 to 50": 31, "50 to 100": 37, "100 to 150": 20, "150 to 200": 5, "200 to 250": 1, "250 to 300": 2, "over 300": 4}, "percent_of_heat_by_branch": {"1": 30, "2": 25, "3": 21, "4": 5, "5": 5, "6": 2, "7 to 15": 13}, "modes_that_carry_the_most_heat": [{"branch": 2, "at": "q = (1/17, 1/17, 0)", "equivalent_wavevectors": 4, "frequency_cm-1": 22, "speed_km_per_s": 3.0, "lifetime_ps": 240, "percent_of_heat": 2.9}, {"branch": 3, "at": "q = (1/17, 0, 1/5)", "equivalent_wavevectors": 8, "frequency_cm-1": 37, "speed_km_per_s": 5.3, "lifetime_ps": 34, "percent_of_heat": 2.7}, {"branch": 3, "at": "q = (1/17, 0, 0)", "equivalent_wavevectors": 4, "frequency_cm-1": 26, "speed_km_per_s": 5.1, "lifetime_ps": 57, "percent_of_heat": 2.4}, {"branch": 1, "at": "q = (1/17, 1/17, 1/5)", "equivalent_wavevectors": 8, "frequency_cm-1": 25, "speed_km_per_s": 2.9, "lifetime_ps": 100, "percent_of_heat": 2.2}, {"branch": 1, "at": "q = (1/17, 0, 0)", "equivalent_wavevectors": 4, "frequency_cm-1": 11, "speed_km_per_s": 2.3, "lifetime_ps": 190, "percent_of_heat": 1.6}, {"branch": 2, "at": "q = (1/17, 0, 1/5)", "equivalent_wavevectors": 8, "frequency_cm-1": 24, "speed_km_per_s": 3.5, "lifetime_ps": 36, "percent_of_heat": 1.2}, {"branch": 3, "at": "q = (1/17, 1/17, 1/5)", "equivalent_wavevectors": 8, "frequency_cm-1": 44, "speed_km_per_s": 4.8, "lifetime_ps": 18, "percent_of_heat": 1.0}, {"branch": 3, "at": "q = (1/17, 0, 2/5)", "equivalent_wavevectors": 8, "frequency_cm-1": 66, "speed_km_per_s": 5.9, "lifetime_ps": 13, "percent_of_heat": 1.0}], "heat_capacity_weighted_anharmonic_linewidth_percent_of_frequency": 2.1, "cubic_forces_at_classical_thermal_displacements_percent_of_harmonic": 19, "four_phonon_percent_of_heat_carrying_phonons_scattering": 7, "tunnelling_percent_of_conductivity": 3}, "ground_state": {"method": "r²SCAN", "program": "dft", "energy_above_hull_meV_per_atom": 0, "magnetic_order": "none"}, "notes_on_the_results": {"notes": ["The conductivity would be 8% higher without four-phonon scattering, and 2% lower in the relaxation-time approximation.", "Our own correction for the longest sound waves, which phono3py's mesh samples poorly, gives 7% of the conductivity.", "Tunnelling isn't calculated again for the mean values without four-phonon scattering, with one isotope of each element and in grains, but is held at 0.19 W/(m K).", "By the fitted force constants, the lowest optical mode at Γ is 112 cm⁻¹, moving the atoms mostly perpendicular to c, with 92% of its kinetic energy on Sr; and the lowest mode of the waves that double the cell, at the zone-boundary point q = (0, 0, 1), is 47 cm⁻¹, moving the atoms mostly perpendicular to c, with 86% of its kinetic energy on Sr and 14% on N.", "A separate calculation of its harmonic spectrum, by frozen waves, found no imaginary mode at its own wavevectors."]}, "run_times": {"this_property": ["Drawing of randomly displaced supercells: 2 s on 4 vCPUs (Intel Xeon).", "r²SCAN single point, 98 runs: from 9 s (20 atoms, 12 k-points) to 23 s (30 atoms, 12 k-points) on 4 vCPUs (AMD EPYC), summing to 26 min.", "r²SCAN single point, 8 runs (30 atoms): from 9 s (18 k-points) to 20 s (36 k-points) on 16 vCPUs (AMD EPYC), summing to 1.8 min.", "r²SCAN DFPT permittivity and Born charges with their ground state (5 atoms, 243 k-points, further k-points of its own for the field's response): 24 s on 4 vCPUs (AMD EPYC).", "phono3py and FourPhonon, phonon Boltzmann transport with three-phonon scattering and randomly sampled four-phonon processes, after a fit of force constants to given forces (5 atoms, 2,890 three-phonon q-points): 2.1 min on 16 vCPUs (Intel Xeon).", "Together these used 2.8 vCPU-hours."]}}